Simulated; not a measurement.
{"formula": "Rb2CoTe3O12", "space_group": "R-3m", "property": "relaxed structure and formation energy", "method": {"name": "r²SCAN", "program": "our DFT code", "known_error": "On oxides and halides in our tests, it missed measured formation enthalpies by 0.07 eV per atom and volumes by 1% on average. Its competing phases and elements may have used any of our builds. Put on one zero, their energies agreed within 0.13 meV per atom in nine of ten, but about one magnetic run in fifty ended in another state."}, "notes": ["A learned potential took the relaxation's first steps, and DFT finished it. No distortion of lower symmetry was looked for, except any that an order of spins or orbitals brings, so the crystal may be unstable against one.", "The values with spin–orbit coupling rest on a further run, with no atom moved and the spins started along c. All the others leave it out. In our tests on six compounds, our DFT code and VASP differed by 0.01 eV per atom on average in the coupling's effect on the formation energy.", "The hull is built from a list of measured and predicted phases of these elements, in the same method. Most of those were relaxed by a learned potential and then loosely by DFT, which in a few left the potential's cell as it was.", "In our tests the cohesive energies of 22 transition metals missed by 0.4 eV per atom on average, and a compound carries its elements' errors in proportion.", "A label such as O1 counts that element's sites, in the structure's order.", "Our list of phases has no other structure of this formula, so none was compared.", "Its gap is called direct or indirect in the zone of the magnetic cell, which is twice as large as the crystal's primitive cell and folds its bands.", "r²SCAN can choose the wrong magnetic order, or give one to a crystal that really has none."], "caution": "Some of these results are doubtful; see the notes after them.", "structure": {"cell": {"a": 7.15, "c": 16.836}, "sites": [["Rb", "6c", 0, 0, 0.3694], ["Co", "3a", 0, 0, 0], ["Te", "9d", 0.5, 0, 0.5], ["O", "18h", 0.1277, 0.8723, 0.9414], ["O", "18h", 0.1314, 0.8686, 0.1957]], "relaxed_in": "r²SCAN", "before_relaxation": {"source": "a guess, made by putting other elements into another crystal's structure, and relaxing or resizing it with learned potentials", "space_group": "R-3m", "cell": {"a": 7.137, "c": 16.842}, "sites": [["Rb", "6c", 0, 0, 0.3693], ["Co", "3a", 0, 0, 0], ["Te", "9d", 0.5, 0, 0.5], ["O", "18h", 0.128, 0.872, 0.9412], ["O", "18h", 0.1314, 0.8686, 0.1958]]}}, "values": {"formation_energy_eV_per_atom": -1.275, "energy_above_hull_meV_per_atom": 0, "cohesive_energy_eV_per_atom": 3.89, "band_gap_eV": 0.61, "gap_is_direct": false, "least_direct_gap_eV": 0.75, "density_g_per_cm3": 5.38, "volume_Å3_per_atom": 13.8, "magnetic_order": "antiferromagnetic", "kind_of_order_is_decided_in_this_method": true, "net_moment_μB_per_formula_unit": 0.0, "formation_energy_with_spin_orbit_eV_per_atom": -1.263, "band_gap_with_spin_orbit_eV": 0.61, "dimensions_of_bonding": 3, "is_polar": false, "nearest_neighbours_Å": {"Co–O": 1.86, "Te–O": 1.88, "Rb–O": 3.0}, "neighbours": {"Rb": "9 O (3 at 3.00, 3 at 3.03 and 3 at 3.35 Å) [9 more O at 3.63 to 3.67 Å]", "Co": "6 O at 1.86 Å [CoO₆ octahedron, angles 85 to 95°]", "Te": "6 O (2 at 1.88 and 4 at 1.95 Å) [TeO₆ octahedron, angles 86 to 94°]", "O1": "1 Co at 1.86 Å, 1 Te at 1.88 Å (Co–O–Te 137°) and 1 Rb at 3.00 Å", "O2": "2 Te at 1.95 Å (133° apart) and 2 Rb at 3.03 and 3.35 Å"}, "lowest_mixture_of_other_formulas": [{"formula": "RbTe2O6", "space_group": "C2/m", "share_of_atoms": 0.625, "formation_energy_eV_per_atom": -1.272, "structure_is_by_analogy": true}, {"formula": "RbCo4O8", "space_group": "I4/m", "share_of_atoms": 0.181, "formation_energy_eV_per_atom": -1.333, "structure_is_by_analogy": true}, {"formula": "Rb2Te2O7", "space_group": "Pbam", "share_of_atoms": 0.153, "formation_energy_eV_per_atom": -1.35, "structure_is_by_analogy": true}, {"formula": "O2", "space_group": "C2/m", "share_of_atoms": 0.042, "formation_energy_eV_per_atom": -0.028, "structure_is_from": "the Materials Project"}], "energy_above_that_mixture_meV_per_atom": -32}, "notes_on_the_results": {"notes": ["Through its 6 O, Co shares corners with 6 Te. Through its 6 O, Te shares corners with 2 Co and 4 Te (Te–O–Te 133°). That count leaves out Rb.", "The formation energy is relative to bcc Rb, ferromagnetic fcc Co (lower in r²SCAN than its usual form), trigonal Te and O₂ molecules.", "The relaxed crystal is itself among the listed phases, one built by analogy with a form of Rb₂TiTe₃O₁₂.", "In its magnetic order, a distortion strains the crystal by up to 0.4% and shifts atoms by up to 0.02 Å, which is averaged out in the structure that is given. Before that averaging, Co has 6 O (2 at 1.84 and 4 at 1.88 Å).", "Without a U, the gap in r²SCAN of a compound with moments on an open d shell can be several times too narrow."]}, "run_times": {"relaxation_and_ground_state": ["The learned potential PET-OMat, first guess at the structure, which DFT may not use (18 atoms): 8 s on 4 vCPUs (Intel Xeon).", "Our DFT code, r²SCAN single point, 3 runs (18 atoms): from 11 s (4×4×4 k-mesh, light settings) to 16 s (4×4×4 k-mesh, spin-polarised, light settings) on 4 vCPUs (Intel Xeon), summing to 43 s.", "Our DFT code, r²SCAN single point, 7 runs: from 6 s (18 atoms, 196 k-points, spin-polarised) to 14 s (36 atoms, 32 k-points, spin-polarised, light settings) on 16 vCPUs, summing to 67 s.", "Our DFT code, r²SCAN relaxation, 3 runs (18 atoms): from 4 s (196 k-points, 2 steps) to 12 s (80 k-points, spin-polarised, 6 steps) on 16 vCPUs, summing to 27 s.", "Our DFT code, r²SCAN single point, 8 runs (18 atoms, spin-polarised): from 14 s (4×4×4 k-mesh, light settings) to 2.3 min (7×7×7 k-mesh) on 4 vCPUs, summing to 9.1 min.", "Our DFT code, r²SCAN relaxation (18 atoms, 196 k-points, spin-polarised, 5 steps): 4.0 min on 4 vCPUs (Intel Xeon).", "Our DFT code, r²SCAN single point, 41 runs: from 11 s (18 atoms, 5×5×5 k-mesh, light settings) to 8.2 min (36 atoms, 81 k-points, spin-polarised) on 4 vCPUs (Intel Xeon), summing to 50 min.", "Our DFT code, r²SCAN single point, 2 runs (spin-polarised): 35 s (72 atoms, 64 k-points, light settings) and 2.4 min (36 atoms, 96 k-points) on 16 vCPUs (Intel Xeon).", "Our DFT code, r²SCAN relaxation, 7 runs (spin-polarised): from 29 s (36 atoms, 48 k-points, 2 steps) to 1.7 min (18 atoms, 180 k-points, 7 steps) on 16 vCPUs (Intel Xeon), summing to 6.5 min.", "Our DFT code, r²SCAN relaxation, 4 runs: from 24 s (18 atoms, 196 k-points, 4 steps) to 1.8 min (36 atoms, 49 k-points, spin-polarised, 6 steps) on 4 vCPUs (Intel Xeon), summing to 4.2 min.", "Our DFT code, r²SCAN single point with band energies (36 atoms, 96 k-points, bands at 78 k-points, spin-polarised): 43 s on 16 vCPUs (Intel Xeon).", "Our DFT code, r²SCAN single point with band energies, 2 runs (36 atoms, spin-polarised): 57 s (30 k-points, bands at 12 k-points) and 4.5 min (96 k-points, bands at 23 k-points) on 4 vCPUs (Intel Xeon).", "Our DFT code, r²SCAN+SOC single point with band energies (36 atoms, 30 k-points, bands at 12 k-points): 6.8 min on 16 vCPUs (Intel Xeon).", "Together these used 9.8 vCPU-hours."]}}